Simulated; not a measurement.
{"formula": "Sr4MnF10", "space_group": "I4/m", "property": "infrared spectrum", "method": {"name": "r²SCAN+U (U = 1.7 eV on Mn), from the harmonic vibrations at Γ and the Born charges, with those charges from Berry phases, and with the electronic permittivity in HSE06", "program": "dft", "known_error": "In our tests of r²SCAN on 200 measured infrared and Raman lines of 41 crystals, half of the frequencies were within 1.6% and nine in ten within 7%, soft ones worst, but no intensity was compared with a measurement; none of those tests was on a magnet."}, "notes": ["In our tests HSE06's electronic permittivity was 5% below the measured one in MnO, and 7 to 25% below PBEsol+U's in four oxides.", "By symmetry, the optical modes are 5Ag + 6Bg + 5Eg, seen in Raman spectra alone; 5Au + 6Eu, seen in infrared spectra alone; and 4Bu, seen in neither.", "Only a few kinds of bond are examined in naming a mode's motion, so it may also stretch others.", "The lines are at their harmonic, transverse frequencies. Stability away from Γ wasn't calculated. Intensities are areas, averaged over directions and for a mole of the formula as it's written. A relative one has the largest as 100, and is null where symmetry forbids the line. Brackets give the direction of the field that is absorbed. Only the main shares of the kinetic energy are given.", "The remaining notes are on the crystal's structure and ground state.", "In our tests on five chlorides and bromides, the gap in r²SCAN with a U was up to 1.5 eV too narrow. We have tested no fluoride, whose gap may be several eV too narrow.", "r²SCAN+U can choose the wrong magnetic order, or give one to a crystal that really has none."], "caution": "The crystal's structure or ground state is in some doubt; see the notes after the results.", "structure": {"cell": {"a": 8.957, "c": 5.677}, "sites": [["Sr", "8h", 0.2035, 0.3988, 0], ["Mn", "2a", 0, 0, 0], ["F", "4d", 0, 0.5, 0.25], ["F", "16i", 0.0956, 0.1896, 0.2362]], "relaxed_in": "r²SCAN+U (U = 1.7 eV on Mn)", "starting_structure": "a calculated one from the Alexandria database"}, "values": {"infrared_active_lines": 11, "strongest_line_cm-1": 210, "its_intensity_km_per_mol": 1256, "total_intensity_km_per_mol": 3324, "highest_polar_longitudinal_frequency_cm-1": 402, "lines": [{"frequency_cm-1": 42, "symmetry": "Bu", "relative_intensity": null, "raman_active": false, "kinetic_energy": "F 97%"}, {"frequency_cm-1": 113, "symmetry": "Eg", "relative_intensity": null, "raman_active": true, "kinetic_energy": "F 86%"}, {"frequency_cm-1": 118, "symmetry": "Eu (⊥ c)", "relative_intensity": 12, "raman_active": false, "kinetic_energy": "Mn 54%, Sr 40%"}, {"frequency_cm-1": 122, "symmetry": "Bg", "relative_intensity": null, "raman_active": true, "kinetic_energy": "Sr 88%"}, {"frequency_cm-1": 123, "symmetry": "Ag", "relative_intensity": null, "raman_active": true, "kinetic_energy": "Sr 92%"}, {"frequency_cm-1": 136, "symmetry": "Au (∥ c)", "relative_intensity": 14, "raman_active": false, "kinetic_energy": "Mn 82%, F 15%"}, {"frequency_cm-1": 151, "symmetry": "Bu", "relative_intensity": null, "raman_active": false, "kinetic_energy": "Sr 78%, F 22%"}, {"frequency_cm-1": 163, "symmetry": "Eg", "relative_intensity": null, "raman_active": true, "kinetic_energy": "Sr 77%, F 23%"}, {"frequency_cm-1": 175, "symmetry": "Eu (⊥ c)", "relative_intensity": 36, "raman_active": false, "kinetic_energy": "Sr 49%, Mn 27%, F 24%"}, {"frequency_cm-1": 182, "symmetry": "Au (∥ c)", "relative_intensity": 16, "raman_active": false, "kinetic_energy": "F 93%"}, {"frequency_cm-1": 182, "symmetry": "Bg", "relative_intensity": null, "raman_active": true, "kinetic_energy": "Sr 55%, F 45%"}, {"frequency_cm-1": 190, "symmetry": "Ag", "relative_intensity": null, "raman_active": true, "kinetic_energy": "Sr 94%"}, {"frequency_cm-1": 192, "symmetry": "Bg", "relative_intensity": null, "raman_active": true, "kinetic_energy": "Sr 51%, F 49%"}, {"frequency_cm-1": 198, "symmetry": "Bu", "relative_intensity": null, "raman_active": false, "kinetic_energy": "F 84%, Sr 16%", "motion": "stretches Sr–F"}, {"frequency_cm-1": 199, "symmetry": "Au (∥ c)", "relative_intensity": 0, "raman_active": false, "kinetic_energy": "F 96%", "motion": "stretches Sr–F"}, {"frequency_cm-1": 202, "symmetry": "Eg", "relative_intensity": null, "raman_active": true, "kinetic_energy": "F 96%", "motion": "stretches Sr–F"}, {"frequency_cm-1": 210, "symmetry": "Eu (⊥ c)", "relative_intensity": 100, "raman_active": false, "kinetic_energy": "F 53%, Sr 42%", "motion": "stretches Sr–F"}, {"frequency_cm-1": 222, "symmetry": "Au (∥ c)", "relative_intensity": 50, "raman_active": false, "kinetic_energy": "F 69%, Sr 29%", "motion": "stretches Sr–F"}, {"frequency_cm-1": 237, "symmetry": "Ag", "relative_intensity": null, "raman_active": true, "kinetic_energy": "F 91%", "motion": "stretches Sr–F"}, {"frequency_cm-1": 259, "symmetry": "Eg", "relative_intensity": null, "raman_active": true, "kinetic_energy": "F 95%", "motion": "stretches Sr–F"}, {"frequency_cm-1": 262, "symmetry": "Eu (⊥ c)", "relative_intensity": 22, "raman_active": false, "kinetic_energy": "F 92%", "motion": "stretches Sr–F"}, {"frequency_cm-1": 286, "symmetry": "Au (∥ c)", "relative_intensity": 9, "raman_active": false, "kinetic_energy": "F 95%"}, {"frequency_cm-1": 298, "symmetry": "Bu", "relative_intensity": null, "raman_active": false, "kinetic_energy": "F 97%", "motion": "stretches Sr–F"}, {"frequency_cm-1": 301, "symmetry": "Eg", "relative_intensity": null, "raman_active": true, "kinetic_energy": "F 100%", "motion": "stretches Sr–F"}, {"frequency_cm-1": 303, "symmetry": "Bg", "relative_intensity": null, "raman_active": true, "kinetic_energy": "F 100%", "motion": "stretches Sr–F"}, {"frequency_cm-1": 315, "symmetry": "Eu (⊥ c)", "relative_intensity": 7, "raman_active": false, "kinetic_energy": "F 96%", "motion": "stretches Sr–F"}, {"frequency_cm-1": 323, "symmetry": "Bg", "relative_intensity": null, "raman_active": true, "kinetic_energy": "F 96%", "motion": "stretches Sr–F"}, {"frequency_cm-1": 327, "symmetry": "Ag", "relative_intensity": null, "raman_active": true, "kinetic_energy": "F 98%", "motion": "stretches Sr–F"}, {"frequency_cm-1": 352, "symmetry": "Ag", "relative_intensity": null, "raman_active": true, "kinetic_energy": "F 97%"}, {"frequency_cm-1": 357, "symmetry": "Bg", "relative_intensity": null, "raman_active": true, "kinetic_energy": "F 98%", "motion": "stretches Sr–F"}, {"frequency_cm-1": 359, "symmetry": "Eu (⊥ c)", "relative_intensity": 0, "raman_active": false, "kinetic_energy": "F 97%", "motion": "stretches Sr–F"}]}, "ground_state": {"method": "r²SCAN+U", "program": "dft", "energy_above_hull_meV_per_atom": 35, "magnetic_order": "ferromagnetic", "kind_of_order_is_decided_in_this_method": false}, "notes_on_the_results": {"notes": ["The Born charges, as means over directions and each element's atoms, are 2.41 for Sr, 2.42 for Mn and −1.20 for F.", "The remaining notes are on the crystal's structure and ground state.", "The magnetic order is undecided, since the lowest states are too close to rank with confidence.", "The gap depends on the order: in r²SCAN+U and on the same k-points, another state, with opposed spins and no net moment, has a gap that is 0.24 eV wider."]}, "run_times": {"this_property": ["r²SCAN+U finite-difference Γ-point phonons with their ground state (15 atoms, 45 k-points, spin-polarised): 1.8 min on 16 vCPUs (Intel Xeon).", "r²SCAN+U single point with Berry-phase polarisation, 6 runs (15 atoms, 4×4×4 k-mesh, spin-polarised): 8 to 35 s each on 4 vCPUs, summing to 2.0 min.", "r²SCAN+U single point with Berry-phase polarisation, 9 runs (15 atoms, 4×4×4 k-mesh, spin-polarised): 14 to 27 s each on 16 vCPUs, summing to 3.0 min.", "HSE06 single point (15 atoms, 3×3×3 k-mesh, spin-polarised): 16 s on 16 vCPUs (AMD EPYC).", "HSE06 DFPT permittivity and Born charges with their ground state (15 atoms, 3×3×3 k-mesh, further k-points of its own for the field's response, spin-polarised): 2.6 min on 32 vCPUs (Intel Xeon).", "Together these used 2.8 vCPU-hours."]}}